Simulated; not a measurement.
{"material": "amorphous Ga₀.₈La₀.₂O₀.₉₁N₀.₃₉ on GaN", "family": "amorphous insulators on GaN and silicon carbide", "design": {"channel": "GaN", "host": "Ga", "guest": "La", "share": 0.2, "nitrogen": 0.3}, "what": "one periodic stack of amorphous Ga₀.₈La₀.₂O₀.₉₁N₀.₃₉ and GaN(0001), with two interfaces", "formula": "Ga164La11H18N143O57", "method": "Quenched from the melt with the learned potential PET-MAD, and partly relaxed in r²SCAN with the channel's inner planes held. The barriers use this stack's line-up, HSE06 edges for the channel, and dielectric-dependent PBE0 edges for the vibrating glass. The channel is two mirrored halves, whose backs are capped with hydrogen and face each other across a gap.", "check_against_measurements": {"summary": "Barriers for holes were compared with 18 photoemission values from three groups, mostly of simple oxides on GaN. A change of insulator within one group's values was 0.63 eV off, against 1.03 eV for predicting no change, but among the metal oxides alone it was hardly better than predicting no change. Barriers for electrons failed the same check (1.6 eV off, no better than no change), and oxynitrides, the interface's own dipole and the other properties are unchecked.", "properties": {"barrier for holes": {"bar": "missed, with an error in a change of 0.63 eV, where 0.5 was allowed and predicting no change gives 1.03", "least_change_taken_as_resolved": "0.65 eV"}}, "failed": {"barrier for electrons": "an error in a change of 1.63 eV, against a bar of 0.50 and 1.60 for predicting no change"}}, "known_limit": "Against 12 measured cases on GaN and SiC, ten of this method's conduction edges were within about 0.8 eV, as often high as low. MgO's was about 3 eV too low, and that of an oxide of Al and Ti 1.5 eV too high. So a change in the barrier for electrons between insulators was no better than predicting none.", "caveats": ["By our own rule, a cell is partly crystallised if its cations' strongest Bragg peak is over half a perfect crystal's. Glassy ones have 0.15 to 0.4 of it, and some lie between.", "The hybrid's gaps of these glasses can miss those of real films by about 2 eV either way. Silica's is 9.9 eV against a measured 8.9 (Afanas'ev and Stesmans, 2000), and MgO's barriers on GaN are 2.3 eV for holes and 0.1 for electrons, against a measured 1.2 and 2.8 (Supardan and colleagues, 2019)."], "against_photoemission": "This very pair wasn't compared. In the check's Ga₂O₃ on GaN, the insulator's conduction edge over the channel's valence edge is 0.38 eV below one group's measured value, and the barrier for holes is within 0.1 eV of one group's measured value. Nitrogen moves the valence edge, and this design may miss by another amount.", "quench_ps": 14.1, "partly_crystallised": false, "strongest_bragg_peak_of_the_cations": 0.196, "barriers_ev": {"electrons": 0.664, "holes": -0.215}, "r2scan_gap_at_one_k_point_ev": 1.591, "largest_force_left_ev_angstrom": 0.127, "structure_from_learned_potential": {"lattice_angstrom": [[9.567, 5.524, 0.0], [-9.567, 5.524, 0.0], [0.0, 0.0, 48.736]], "sites_fractional": [["Ga", 0.0028, 0.4973, 0.5784], ["Ga", 0.167, 0.8295, 0.5763], ["Ga", 0.9981, 0.9937, 0.5747], ["Ga", 0.1676, 0.3302, 0.5759], ["Ga", 0.3367, 0.6646, 0.575], ["Ga", 0.3317, 0.1595, 0.5775], ["Ga", 0.5002, 0.4944, 0.5769], ["Ga", 0.6646, 0.8288, 0.5692], ["Ga", 0.4983, 0.994, 0.5753], ["Ga", 0.6648, 0.3279, 0.5765], ["Ga", 0.8319, 0.6621, 0.5745], ["Ga", 0.8339, 0.1617, 0.5743], ["N", 0.1678, 0.6633, 0.5636], ["N", 0.3317, 0.9964, 0.5625], ["N", 0.167, 0.1622, 0.563], ["N", 0.3351, 0.4965, 0.563], ["N", 0.4959, 0.8302, 0.5607], ["N", 0.4977, 0.3273, 0.5634], ["N", 0.6636, 0.6568, 0.5609], ["N", 0.8354, 0.9981, 0.5608], ["N", 0.6662, 0.1625, 0.5629], ["N", 0.8341, 0.4949, 0.5635], ["N", 0.9999, 0.828, 0.5624], ["N", 0.0016, 0.3308, 0.5625], ["Ga", 0.1662, 0.6659, 0.523], ["Ga", 0.3328, 1.0, 0.5227], ["Ga", 0.1674, 0.1665, 0.5228], ["Ga", 0.3339, 0.4994, 0.5227], ["Ga", 0.4981, 0.8332, 0.5213], ["Ga", 0.4995, 0.3324, 0.523], ["Ga", 0.6659, 0.6636, 0.5215], ["Ga", 0.8349, 0.0012, 0.5213], ["Ga", 0.6665, 0.1663, 0.5226], ["Ga", 0.8338, 0.4988, 0.5231], ["Ga", 0.0003, 0.8326, 0.5223], ["Ga", 0.0007, 0.3338, 0.5227], ["N", 0.0, 0.5, 0.5093], ["N", 0.1667, 0.8333, 0.5093], ["N", 0.0, 0.0, 0.5093], ["N", 0.1667, 0.3333, 0.5093], ["N", 0.3333, 0.6667, 0.5093], ["N", 0.3333, 0.1667, 0.5093], ["N", 0.5, 0.5, 0.5093], ["N", 0.6667, 0.8333, 0.5093], ["N", 0.5, 0.0, 0.5093], ["N", 0.6667, 0.3333, 0.5093], ["N", 0.8333, 0.6667, 0.5093], ["N", 0.8333, 0.1667, 0.5093], ["Ga", 0.0, 0.5, 0.4691], ["Ga", 0.1667, 0.8333, 0.4691], ["Ga", 0.0, 0.0, 0.4691], ["Ga", 0.1667, 0.3333, 0.4691], ["Ga", 0.3333, 0.6667, 0.4691], ["Ga", 0.3333, 0.1667, 0.4691], ["Ga", 0.5, 0.5, 0.4691], ["Ga", 0.6667, 0.8333, 0.4691], ["Ga", 0.5, 0.0, 0.4691], ["Ga", 0.6667, 0.3333, 0.4691], ["Ga", 0.8333, 0.6667, 0.4691], ["Ga", 0.8333, 0.1667, 0.4691], ["N", 0.1667, 0.6667, 0.456], ["N", 0.3333, 1.0, 0.456], ["N", 0.1667, 0.1667, 0.456], ["N", 0.3333, 0.5, 0.456], ["N", 0.5, 0.8333, 0.456], ["N", 0.5, 0.3333, 0.456], ["N", 0.6667, 0.6667, 0.456], ["N", 0.8333, 1.0, 0.456], ["N", 0.6667, 0.1667, 0.456], ["N", 0.8333, 0.5, 0.456], ["N", 0.0, 0.8333, 0.456], ["N", 1.0, 0.3333, 0.456], ["Ga", 0.1667, 0.6667, 0.4158], ["Ga", 0.3333, 1.0, 0.4158], ["Ga", 0.1667, 0.1667, 0.4158], ["Ga", 0.3333, 0.5, 0.4158], ["Ga", 0.5, 0.8333, 0.4158], ["Ga", 0.5, 0.3333, 0.4158], ["Ga", 0.6667, 0.6667, 0.4158], ["Ga", 0.8333, 1.0, 0.4158], ["Ga", 0.6667, 0.1667, 0.4158], ["Ga", 0.8333, 0.5, 0.4158], ["Ga", 0.0, 0.8333, 0.4158], ["Ga", 1.0, 0.3333, 0.4158], ["N", 0.0, 0.5, 0.4027], ["N", 0.1667, 0.8333, 0.4027], ["N", 0.0, 0.0, 0.4027], ["N", 0.1667, 0.3333, 0.4027], ["N", 0.3333, 0.6667, 0.4027], ["N", 0.3333, 0.1667, 0.4027], ["N", 0.5, 0.5, 0.4027], ["N", 0.6667, 0.8333, 0.4027], ["N", 0.5, 0.0, 0.4027], ["N", 0.6667, 0.3333, 0.4027], ["N", 0.8333, 0.6667, 0.4027], ["N", 0.8333, 0.1667, 0.4027], ["Ga", 0.0, 0.5, 0.3625], ["Ga", 0.1667, 0.8333, 0.3625], ["Ga", 0.0, 0.0, 0.3625], ["Ga", 0.1667, 0.3333, 0.3625], ["Ga", 0.3333, 0.6667, 0.3625], ["Ga", 0.3333, 0.1667, 0.3625], ["Ga", 0.5, 0.5, 0.3625], ["Ga", 0.6667, 0.8333, 0.3625], ["Ga", 0.5, 0.0, 0.3625], ["Ga", 0.6667, 0.3333, 0.3625], ["Ga", 0.8333, 0.6667, 0.3625], ["Ga", 0.8333, 0.1667, 0.3625], ["N", 0.1667, 0.6667, 0.3494], ["N", 0.3333, 1.0, 0.3494], ["N", 0.1667, 0.1667, 0.3494], ["N", 0.3333, 0.5, 0.3494], ["N", 0.5, 0.8333, 0.3494], ["N", 0.5, 0.3333, 0.3494], ["N", 0.6667, 0.6667, 0.3494], ["N", 0.8333, 1.0, 0.3494], ["N", 0.6667, 0.1667, 0.3494], ["N", 0.8333, 0.5, 0.3494], ["N", 0.0, 0.8333, 0.3494], ["N", 1.0, 0.3333, 0.3494], ["H", 0.3333, 1.0, 0.3285], ["H", 0.1667, 0.1667, 0.3285], ["H", 0.3333, 0.5, 0.3285], ["H", 0.5, 0.8333, 0.3285], ["H", 0.6667, 0.6667, 0.3285], ["H", 0.6667, 0.1667, 0.3285], ["H", 0.8333, 0.5, 0.3285], ["H", 0.0, 0.8333, 0.3285], ["H", 1.0, 0.3333, 0.3285], ["Ga", 0.9949, 0.4993, 0.9988], ["Ga", 0.1642, 0.8341, 0.9976], ["Ga", 0.0075, 0.0095, 0.0028], ["Ga", 0.1653, 0.335, 0.0029], ["Ga", 0.3302, 0.6669, 0.0017], ["Ga", 0.3344, 0.1687, 0.9966], ["Ga", 0.4953, 0.4981, 0.0026], ["Ga", 0.6652, 0.8346, 0.0018], ["Ga", 0.4971, 0.9987, 0.9982], ["Ga", 0.6652, 0.3346, 0.0011], ["Ga", 0.833, 0.6701, 0.0019], ["Ga", 0.8289, 0.1665, 0.9991], ["N", 0.1618, 0.6654, 0.0125], ["N", 0.3322, 0.0001, 0.0113], ["N", 0.1751, 0.174, 0.0144], ["N", 0.3315, 0.5023, 0.0143], ["N", 0.4984, 0.8343, 0.013], ["N", 0.4975, 0.3328, 0.0131], ["N", 0.6629, 0.6669, 0.0138], ["N", 0.8315, 0.0019, 0.0136], ["N", 0.662, 0.1634, 0.0126], ["N", 0.8324, 0.5021, 0.0137], ["N", 0.0025, 0.8371, 0.0138], ["N", 0.9946, 0.3333, 0.0128], ["Ga", 0.1652, 0.6666, 0.0529], ["Ga", 0.3331, 0.0002, 0.0521], ["Ga", 0.1691, 0.1676, 0.0539], ["Ga", 0.3332, 0.5005, 0.0542], ["Ga", 0.4999, 0.8342, 0.0535], ["Ga", 0.4989, 0.3319, 0.0532], ["Ga", 0.6666, 0.6669, 0.054], ["Ga", 0.8333, 0.0008, 0.0536], ["Ga", 0.6658, 0.1655, 0.053], ["Ga", 0.8336, 0.5, 0.0535], ["Ga", 0.0013, 0.8338, 0.0535], ["Ga", 0.9985, 0.3334, 0.0533], ["N", 0.0, 0.5, 0.0664], ["N", 0.1667, 0.8333, 0.0664], ["N", 0.0, 0.0, 0.0664], ["N", 0.1667, 0.3333, 0.0664], ["N", 0.3333, 0.6667, 0.0664], ["N", 0.3333, 0.1667, 0.0664], ["N", 0.5, 0.5, 0.0664], ["N", 0.6667, 0.8333, 0.0664], ["N", 0.5, 0.0, 0.0664], ["N", 0.6667, 0.3333, 0.0664], ["N", 0.8333, 0.6667, 0.0664], ["N", 0.8333, 0.1667, 0.0664], ["Ga", 0.0, 0.5, 0.1066], ["Ga", 0.1667, 0.8333, 0.1066], ["Ga", 0.0, 0.0, 0.1066], ["Ga", 0.1667, 0.3333, 0.1066], ["Ga", 0.3333, 0.6667, 0.1066], ["Ga", 0.3333, 0.1667, 0.1066], ["Ga", 0.5, 0.5, 0.1066], ["Ga", 0.6667, 0.8333, 0.1066], ["Ga", 0.5, 0.0, 0.1066], ["Ga", 0.6667, 0.3333, 0.1066], ["Ga", 0.8333, 0.6667, 0.1066], ["Ga", 0.8333, 0.1667, 0.1066], ["N", 0.1667, 0.6667, 0.1197], ["N", 0.3333, 1.0, 0.1197], ["N", 0.1667, 0.1667, 0.1197], ["N", 0.3333, 0.5, 0.1197], ["N", 0.5, 0.8333, 0.1197], ["N", 0.5, 0.3333, 0.1197], ["N", 0.6667, 0.6667, 0.1197], ["N", 0.8333, 1.0, 0.1197], ["N", 0.6667, 0.1667, 0.1197], ["N", 0.8333, 0.5, 0.1197], ["N", 0.0, 0.8333, 0.1197], ["N", 1.0, 0.3333, 0.1197], ["Ga", 0.1667, 0.6667, 0.1599], ["Ga", 0.3333, 1.0, 0.1599], ["Ga", 0.1667, 0.1667, 0.1599], ["Ga", 0.3333, 0.5, 0.1599], ["Ga", 0.5, 0.8333, 0.1599], ["Ga", 0.5, 0.3333, 0.1599], ["Ga", 0.6667, 0.6667, 0.1599], ["Ga", 0.8333, 1.0, 0.1599], ["Ga", 0.6667, 0.1667, 0.1599], ["Ga", 0.8333, 0.5, 0.1599], ["Ga", 0.0, 0.8333, 0.1599], ["Ga", 1.0, 0.3333, 0.1599], ["N", 0.0, 0.5, 0.173], ["N", 0.1667, 0.8333, 0.173], ["N", 0.0, 0.0, 0.173], ["N", 0.1667, 0.3333, 0.173], ["N", 0.3333, 0.6667, 0.173], ["N", 0.3333, 0.1667, 0.173], ["N", 0.5, 0.5, 0.173], ["N", 0.6667, 0.8333, 0.173], ["N", 0.5, 0.0, 0.173], ["N", 0.6667, 0.3333, 0.173], ["N", 0.8333, 0.6667, 0.173], ["N", 0.8333, 0.1667, 0.173], ["Ga", 0.0, 0.5, 0.2132], ["Ga", 0.1667, 0.8333, 0.2132], ["Ga", 0.0, 0.0, 0.2132], ["Ga", 0.1667, 0.3333, 0.2132], ["Ga", 0.3333, 0.6667, 0.2132], ["Ga", 0.3333, 0.1667, 0.2132], ["Ga", 0.5, 0.5, 0.2132], ["Ga", 0.6667, 0.8333, 0.2132], ["Ga", 0.5, 0.0, 0.2132], ["Ga", 0.6667, 0.3333, 0.2132], ["Ga", 0.8333, 0.6667, 0.2132], ["Ga", 0.8333, 0.1667, 0.2132], ["N", 0.1667, 0.6667, 0.2263], ["N", 0.3333, 1.0, 0.2263], ["N", 0.1667, 0.1667, 0.2263], ["N", 0.3333, 0.5, 0.2263], ["N", 0.5, 0.8333, 0.2263], ["N", 0.5, 0.3333, 0.2263], ["N", 0.6667, 0.6667, 0.2263], ["N", 0.8333, 1.0, 0.2263], ["N", 0.6667, 0.1667, 0.2263], ["N", 0.8333, 0.5, 0.2263], ["N", 0.0, 0.8333, 0.2263], ["N", 1.0, 0.3333, 0.2263], ["H", 0.3333, 1.0, 0.2472], ["H", 0.1667, 0.1667, 0.2472], ["H", 0.3333, 0.5, 0.2472], ["H", 0.5, 0.8333, 0.2472], ["H", 0.6667, 0.6667, 0.2472], ["H", 0.6667, 0.1667, 0.2472], ["H", 0.8333, 0.5, 0.2472], ["H", 0.0, 0.8333, 0.2472], ["H", 1.0, 0.3333, 0.2472], ["La", 0.5226, 0.9842, 0.8729], ["Ga", 0.0033, 0.1593, 0.6267], ["N", 0.3213, 0.4896, 0.9101], ["La", 0.7708, 0.027, 0.6829], ["O", 0.7284, 0.1345, 0.7177], ["O", 0.8465, 0.1653, 0.6132], ["Ga", 0.8469, 0.3088, 0.73], ["Ga", 0.136, 0.124, 0.6822], ["O", 0.1524, 0.6195, 0.7719], ["O", 0.6792, 0.8339, 0.9608], ["O", 0.3316, 0.2174, 0.9006], ["O", 0.9062, 0.4342, 0.8079], ["N", 0.6711, 0.7779, 0.6545], ["La", 0.9043, 0.0292, 0.8768], ["Ga", 0.2313, 0.3093, 0.8956], ["O", 0.6668, 0.3323, 0.9639], ["Ga", 0.1032, 0.838, 0.6981], ["Ga", 0.6687, 0.9999, 0.9427], ["N", 0.8274, 0.1707, 0.9584], ["O", 0.2352, 0.8856, 0.7718], ["O", 0.296, 0.2964, 0.67], ["Ga", 0.6137, 0.2878, 0.7715], ["Ga", 0.1573, 0.563, 0.6999], ["O", 0.9837, 0.3106, 0.7548], ["N", 0.1596, 0.817, 0.9581], ["O", 0.7465, 0.5442, 0.6659], ["N", 0.0609, 0.032, 0.8221], ["O", 0.4666, 0.1492, 0.754], ["O", 0.4948, 0.9601, 0.9588], ["La", 0.7989, 0.1905, 0.8176], ["O", 0.9716, 0.9263, 0.7645], ["N", 0.0953, 0.3396, 0.8109], ["La", 0.3186, 0.8188, 0.6467], ["N", 0.6635, 0.3226, 0.617], ["Ga", 0.3248, 0.63, 0.889], ["O", 0.5361, 0.6488, 0.7895], ["Ga", 0.8386, 0.3253, 0.627], ["O", 0.3519, 0.6599, 0.6143], ["O", 0.4126, 0.8527, 0.8054], ["N", 0.1724, 0.3252, 0.6161], ["Ga", 0.6834, 0.6862, 0.6854], ["O", 0.0851, 0.7314, 0.8231], ["Ga", 0.8733, 0.8767, 0.953], ["O", 0.3306, 0.6604, 0.9629], ["Ga", 0.849, 0.7925, 0.738], ["N", 0.761, 0.8391, 0.7108], ["O", 0.6349, 0.2411, 0.8503], ["La", 0.1705, 0.0252, 0.9266], ["Ga", 0.445, 0.9778, 0.7757], ["O", 0.4598, 0.7475, 0.8655], ["La", 0.4659, 0.0531, 0.7131], ["N", 0.1285, 0.9585, 0.6687], ["O", 0.9012, 0.2833, 0.86], ["N", 0.8198, 0.6915, 0.8085], ["Ga", 0.5158, 0.2484, 0.8247], ["O", 0.5766, 0.1455, 0.7987], ["La", 0.116, 0.7445, 0.8718], ["Ga", 0.328, 0.4662, 0.6869], ["Ga", 0.313, 0.4995, 0.9472], ["Ga", 0.1413, 0.3118, 0.7393], ["O", 0.8109, 0.6665, 0.6127], ["O", 0.4714, 0.0491, 0.6642], ["Ga", 0.1647, 0.484, 0.6315], ["N", 0.7271, 0.3182, 0.9093], ["N", 0.9671, 0.7147, 0.727], ["Ga", 0.6488, 0.6434, 0.9487], ["Ga", 0.149, 0.7498, 0.7436], ["N", 0.69, 0.6098, 0.7484], ["Ga", 0.1479, 0.9803, 0.6303], ["Ga", 0.1369, 0.0576, 0.7468], ["Ga", 0.6771, 0.4979, 0.63], ["O", 0.4819, 0.5085, 0.9633], ["N", 0.5018, 0.4912, 0.6187], ["Ga", 0.3329, 0.3197, 0.6309], ["O", 0.1623, 0.351, 0.9646], ["Ga", 0.2063, 0.0516, 0.8484], ["O", 0.6474, 0.5851, 0.914], ["Ga", 0.0928, 0.3849, 0.8486], ["Ga", 0.8087, 0.3284, 0.9432], ["Ga", 0.6632, 0.5862, 0.7859], ["Ga", 0.0079, 0.1901, 0.9494], ["Ga", 0.7955, 0.3636, 0.8741], ["O", 0.1978, 0.2219, 0.7672], ["N", 0.3288, 0.1516, 0.6185], ["O", 0.658, 0.8212, 0.6059], ["N", 0.986, 0.9846, 0.6146], ["Ga", 0.8127, 0.7109, 0.8965], ["N", 0.83, 0.6904, 0.9631], ["O", 0.5951, 0.3973, 0.7984], ["O", 0.8704, 0.5426, 0.8595], ["N", 0.2504, 0.4809, 0.7218], ["Ga", 0.2258, 0.7617, 0.7999], ["O", 0.3115, 0.7807, 0.9077], ["Ga", 0.9658, 0.8718, 0.8019], ["O", 0.8792, 0.8818, 0.916], ["O", 0.7793, 0.78, 0.8656], ["La", 0.6092, 0.751, 0.8339], ["O", 0.6906, 0.3699, 0.7113], ["O", 0.063, 0.1817, 0.9145], ["O", 0.2166, 0.9934, 0.7229], ["O", 0.9916, 0.1392, 0.6644], ["O", 0.4832, 0.9861, 0.6129], ["O", 0.7926, 0.3925, 0.7581], ["O", 0.1706, 0.8386, 0.6148], ["O", 0.3451, 0.1728, 0.9591], ["Ga", 0.4997, 0.1446, 0.6306], ["O", 0.5086, 0.5694, 0.6986], ["La", 0.5026, 0.6845, 0.7423], ["Ga", 0.166, 0.2142, 0.8062], ["O", 0.7941, 0.2722, 0.6627], ["Ga", 0.8942, 0.5827, 0.8221], ["N", 0.021, 0.0386, 0.9648], ["O", 0.3363, 0.2128, 0.8276], ["O", 0.3147, 0.9675, 0.8561], ["O", 0.7084, 0.9895, 0.8432], ["N", 0.2467, 0.5575, 0.6656], ["Ga", 0.7896, 0.5299, 0.7333], ["Ga", 0.3163, 0.8053, 0.9454], ["Ga", 0.8089, 0.8293, 0.626], ["O", 0.1674, 0.5559, 0.8657], ["La", 0.5304, 0.3339, 0.9267], ["O", 0.4869, 0.8991, 0.7459], ["O", 0.0878, 0.1485, 0.718], ["O", 0.9586, 0.4529, 0.7042], ["N", 0.0076, 0.4862, 0.6172], ["N", 0.2254, 0.7593, 0.706], ["Ga", 0.7984, 0.4181, 0.6807], ["O", 0.6775, 0.9909, 0.9063], ["O", 0.9638, 0.4954, 0.9595], ["Ga", 0.5246, 0.6742, 0.6279], ["Ga", 0.9791, 0.6651, 0.9466], ["Ga", 0.047, 0.4386, 0.7852], ["O", 0.9593, 0.684, 0.9095], ["O", 0.0922, 0.9656, 0.8789], ["O", 0.1469, 0.2626, 0.8623]]}, "structure_after_r2scan": {"lattice_angstrom": [[9.567, 5.524, 0.0], [-9.567, 5.524, 0.0], [0.0, 0.0, 48.736]], "sites_fractional": [["Ga", 0.0033, 0.4988, 0.5785], ["Ga", 0.1675, 0.8313, 0.5765], ["Ga", 0.9982, 0.9954, 0.5749], ["Ga", 0.1678, 0.3317, 0.5761], ["Ga", 0.3373, 0.6664, 0.5753], ["Ga", 0.3324, 0.1614, 0.5778], ["Ga", 0.5009, 0.4965, 0.5771], ["Ga", 0.6652, 0.8306, 0.5694], ["Ga", 0.4986, 0.9952, 0.5756], ["Ga", 0.6649, 0.3293, 0.5768], ["Ga", 0.8325, 0.664, 0.5747], ["Ga", 0.8342, 0.1634, 0.5745], ["N", 0.1685, 0.6652, 0.5637], ["N", 0.3322, 0.9981, 0.5626], ["N", 0.1675, 0.1637, 0.5631], ["N", 0.3356, 0.4982, 0.563], ["N", 0.4964, 0.8316, 0.5608], ["N", 0.4982, 0.3291, 0.5635], ["N", 0.6643, 0.6587, 0.5609], ["N", 0.8358, 0.9998, 0.5609], ["N", 0.6665, 0.1639, 0.5629], ["N", 0.8344, 0.4965, 0.5636], ["N", 0.0005, 0.8297, 0.5625], ["N", 0.002, 0.3322, 0.5624], ["Ga", 0.1664, 0.6663, 0.5232], ["Ga", 0.3329, 0.0001, 0.5229], ["Ga", 0.1675, 0.1667, 0.5229], ["Ga", 0.3339, 0.4996, 0.5228], ["Ga", 0.498, 0.8333, 0.5214], ["Ga", 0.4995, 0.3326, 0.5232], ["Ga", 0.666, 0.6637, 0.5216], ["Ga", 0.8351, 0.0015, 0.5214], ["Ga", 0.6665, 0.1665, 0.5227], ["Ga", 0.8338, 0.499, 0.5232], ["Ga", 0.0004, 0.8328, 0.5225], ["Ga", 0.0008, 0.3339, 0.5228], ["N", 0.0, 0.5, 0.5093], ["N", 0.1667, 0.8333, 0.5093], ["N", 0.0, 0.0, 0.5093], ["N", 0.1667, 0.3333, 0.5093], ["N", 0.3333, 0.6667, 0.5093], ["N", 0.3333, 0.1667, 0.5093], ["N", 0.5, 0.5, 0.5093], ["N", 0.6667, 0.8333, 0.5093], ["N", 0.5, 0.0, 0.5093], ["N", 0.6667, 0.3333, 0.5093], ["N", 0.8333, 0.6667, 0.5093], ["N", 0.8333, 0.1667, 0.5093], ["Ga", 0.0, 0.5, 0.4691], ["Ga", 0.1667, 0.8333, 0.4691], ["Ga", 0.0, 0.0, 0.4691], ["Ga", 0.1667, 0.3333, 0.4691], ["Ga", 0.3333, 0.6667, 0.4691], ["Ga", 0.3333, 0.1667, 0.4691], ["Ga", 0.5, 0.5, 0.4691], ["Ga", 0.6667, 0.8333, 0.4691], ["Ga", 0.5, 0.0, 0.4691], ["Ga", 0.6667, 0.3333, 0.4691], ["Ga", 0.8333, 0.6667, 0.4691], ["Ga", 0.8333, 0.1667, 0.4691], ["N", 0.1667, 0.6667, 0.456], ["N", 0.3333, 1.0, 0.456], ["N", 0.1667, 0.1667, 0.456], ["N", 0.3333, 0.5, 0.456], ["N", 0.5, 0.8333, 0.456], ["N", 0.5, 0.3333, 0.456], ["N", 0.6667, 0.6667, 0.456], ["N", 0.8333, 1.0, 0.456], ["N", 0.6667, 0.1667, 0.456], ["N", 0.8333, 0.5, 0.456], ["N", 0.0, 0.8333, 0.456], ["N", 1.0, 0.3333, 0.456], ["Ga", 0.1667, 0.6667, 0.4158], ["Ga", 0.3333, 1.0, 0.4158], ["Ga", 0.1667, 0.1667, 0.4158], ["Ga", 0.3333, 0.5, 0.4158], ["Ga", 0.5, 0.8333, 0.4158], ["Ga", 0.5, 0.3333, 0.4158], ["Ga", 0.6667, 0.6667, 0.4158], ["Ga", 0.8333, 1.0, 0.4158], ["Ga", 0.6667, 0.1667, 0.4158], ["Ga", 0.8333, 0.5, 0.4158], ["Ga", 0.0, 0.8333, 0.4158], ["Ga", 1.0, 0.3333, 0.4158], ["N", 0.0, 0.5, 0.4027], ["N", 0.1667, 0.8333, 0.4027], ["N", 0.0, 0.0, 0.4027], ["N", 0.1667, 0.3333, 0.4027], ["N", 0.3333, 0.6667, 0.4027], ["N", 0.3333, 0.1667, 0.4027], ["N", 0.5, 0.5, 0.4027], ["N", 0.6667, 0.8333, 0.4027], ["N", 0.5, 0.0, 0.4027], ["N", 0.6667, 0.3333, 0.4027], ["N", 0.8333, 0.6667, 0.4027], ["N", 0.8333, 0.1667, 0.4027], ["Ga", 0.0, 0.5, 0.3625], ["Ga", 0.1667, 0.8333, 0.3625], ["Ga", 0.0, 0.0, 0.3625], ["Ga", 0.1667, 0.3333, 0.3625], ["Ga", 0.3333, 0.6667, 0.3625], ["Ga", 0.3333, 0.1667, 0.3625], ["Ga", 0.5, 0.5, 0.3625], ["Ga", 0.6667, 0.8333, 0.3625], ["Ga", 0.5, 0.0, 0.3625], ["Ga", 0.6667, 0.3333, 0.3625], ["Ga", 0.8333, 0.6667, 0.3625], ["Ga", 0.8333, 0.1667, 0.3625], ["N", 0.1667, 0.6667, 0.3494], ["N", 0.3333, 1.0, 0.3494], ["N", 0.1667, 0.1667, 0.3494], ["N", 0.3333, 0.5, 0.3494], ["N", 0.5, 0.8333, 0.3494], ["N", 0.5, 0.3333, 0.3494], ["N", 0.6667, 0.6667, 0.3494], ["N", 0.8333, 1.0, 0.3494], ["N", 0.6667, 0.1667, 0.3494], ["N", 0.8333, 0.5, 0.3494], ["N", 0.0, 0.8333, 0.3494], ["N", 1.0, 0.3333, 0.3494], ["H", 0.3333, 1.0, 0.3285], ["H", 0.1667, 0.1667, 0.3285], ["H", 0.3333, 0.5, 0.3285], ["H", 0.5, 0.8333, 0.3285], ["H", 0.6667, 0.6667, 0.3285], ["H", 0.6667, 0.1667, 0.3285], ["H", 0.8333, 0.5, 0.3285], ["H", 0.0, 0.8333, 0.3285], ["H", 1.0, 0.3333, 0.3285], ["Ga", 0.9958, 0.5004, 0.9985], ["Ga", 0.1653, 0.8352, 0.9975], ["Ga", 0.0085, 0.0103, 0.0025], ["Ga", 0.1662, 0.3358, 0.0026], ["Ga", 0.3309, 0.6673, 0.0014], ["Ga", 0.3353, 0.1697, 0.9962], ["Ga", 0.4964, 0.499, 0.0023], ["Ga", 0.6658, 0.8353, 0.0014], ["Ga", 0.4979, 0.9997, 0.9981], ["Ga", 0.6655, 0.3351, 0.0008], ["Ga", 0.8338, 0.671, 0.0016], ["Ga", 0.8296, 0.1676, 0.9988], ["N", 0.1629, 0.6661, 0.0125], ["N", 0.3333, 0.0012, 0.0113], ["N", 0.176, 0.1751, 0.0143], ["N", 0.3325, 0.503, 0.0142], ["N", 0.4991, 0.8348, 0.013], ["N", 0.4983, 0.3338, 0.0131], ["N", 0.6636, 0.6679, 0.0137], ["N", 0.832, 0.0026, 0.0135], ["N", 0.6629, 0.1644, 0.0126], ["N", 0.8331, 0.5029, 0.0136], ["N", 0.0033, 0.8379, 0.0137], ["N", 0.9957, 0.3343, 0.0128], ["Ga", 0.1651, 0.6666, 0.0527], ["Ga", 0.3332, 0.0003, 0.0519], ["Ga", 0.1693, 0.1679, 0.0537], ["Ga", 0.3332, 0.5005, 0.054], ["Ga", 0.5, 0.8343, 0.0533], ["Ga", 0.4989, 0.332, 0.053], ["Ga", 0.6666, 0.667, 0.0538], ["Ga", 0.8332, 0.0009, 0.0534], ["Ga", 0.6658, 0.1655, 0.0528], ["Ga", 0.8336, 0.5002, 0.0533], ["Ga", 0.0014, 0.8339, 0.0533], ["Ga", 0.9985, 0.3336, 0.0531], ["N", 0.0, 0.5, 0.0664], ["N", 0.1667, 0.8333, 0.0664], ["N", 0.0, 0.0, 0.0664], ["N", 0.1667, 0.3333, 0.0664], ["N", 0.3333, 0.6667, 0.0664], ["N", 0.3333, 0.1667, 0.0664], ["N", 0.5, 0.5, 0.0664], ["N", 0.6667, 0.8333, 0.0664], ["N", 0.5, 0.0, 0.0664], ["N", 0.6667, 0.3333, 0.0664], ["N", 0.8333, 0.6667, 0.0664], ["N", 0.8333, 0.1667, 0.0664], ["Ga", 0.0, 0.5, 0.1066], ["Ga", 0.1667, 0.8333, 0.1066], ["Ga", 0.0, 0.0, 0.1066], ["Ga", 0.1667, 0.3333, 0.1066], ["Ga", 0.3333, 0.6667, 0.1066], ["Ga", 0.3333, 0.1667, 0.1066], ["Ga", 0.5, 0.5, 0.1066], ["Ga", 0.6667, 0.8333, 0.1066], ["Ga", 0.5, 0.0, 0.1066], ["Ga", 0.6667, 0.3333, 0.1066], ["Ga", 0.8333, 0.6667, 0.1066], ["Ga", 0.8333, 0.1667, 0.1066], ["N", 0.1667, 0.6667, 0.1197], ["N", 0.3333, 1.0, 0.1197], ["N", 0.1667, 0.1667, 0.1197], ["N", 0.3333, 0.5, 0.1197], ["N", 0.5, 0.8333, 0.1197], ["N", 0.5, 0.3333, 0.1197], ["N", 0.6667, 0.6667, 0.1197], ["N", 0.8333, 1.0, 0.1197], ["N", 0.6667, 0.1667, 0.1197], ["N", 0.8333, 0.5, 0.1197], ["N", 0.0, 0.8333, 0.1197], ["N", 1.0, 0.3333, 0.1197], ["Ga", 0.1667, 0.6667, 0.1599], ["Ga", 0.3333, 1.0, 0.1599], ["Ga", 0.1667, 0.1667, 0.1599], ["Ga", 0.3333, 0.5, 0.1599], ["Ga", 0.5, 0.8333, 0.1599], ["Ga", 0.5, 0.3333, 0.1599], ["Ga", 0.6667, 0.6667, 0.1599], ["Ga", 0.8333, 1.0, 0.1599], ["Ga", 0.6667, 0.1667, 0.1599], ["Ga", 0.8333, 0.5, 0.1599], ["Ga", 0.0, 0.8333, 0.1599], ["Ga", 1.0, 0.3333, 0.1599], ["N", 0.0, 0.5, 0.173], ["N", 0.1667, 0.8333, 0.173], ["N", 0.0, 0.0, 0.173], ["N", 0.1667, 0.3333, 0.173], ["N", 0.3333, 0.6667, 0.173], ["N", 0.3333, 0.1667, 0.173], ["N", 0.5, 0.5, 0.173], ["N", 0.6667, 0.8333, 0.173], ["N", 0.5, 0.0, 0.173], ["N", 0.6667, 0.3333, 0.173], ["N", 0.8333, 0.6667, 0.173], ["N", 0.8333, 0.1667, 0.173], ["Ga", 0.0, 0.5, 0.2132], ["Ga", 0.1667, 0.8333, 0.2132], ["Ga", 0.0, 0.0, 0.2132], ["Ga", 0.1667, 0.3333, 0.2132], ["Ga", 0.3333, 0.6667, 0.2132], ["Ga", 0.3333, 0.1667, 0.2132], ["Ga", 0.5, 0.5, 0.2132], ["Ga", 0.6667, 0.8333, 0.2132], ["Ga", 0.5, 0.0, 0.2132], ["Ga", 0.6667, 0.3333, 0.2132], ["Ga", 0.8333, 0.6667, 0.2132], ["Ga", 0.8333, 0.1667, 0.2132], ["N", 0.1667, 0.6667, 0.2263], ["N", 0.3333, 1.0, 0.2263], ["N", 0.1667, 0.1667, 0.2263], ["N", 0.3333, 0.5, 0.2263], ["N", 0.5, 0.8333, 0.2263], ["N", 0.5, 0.3333, 0.2263], ["N", 0.6667, 0.6667, 0.2263], ["N", 0.8333, 1.0, 0.2263], ["N", 0.6667, 0.1667, 0.2263], ["N", 0.8333, 0.5, 0.2263], ["N", 0.0, 0.8333, 0.2263], ["N", 1.0, 0.3333, 0.2263], ["H", 0.3333, 1.0, 0.2472], ["H", 0.1667, 0.1667, 0.2472], ["H", 0.3333, 0.5, 0.2472], ["H", 0.5, 0.8333, 0.2472], ["H", 0.6667, 0.6667, 0.2472], ["H", 0.6667, 0.1667, 0.2472], ["H", 0.8333, 0.5, 0.2472], ["H", 0.0, 0.8333, 0.2472], ["H", 1.0, 0.3333, 0.2472], ["La", 0.5273, 0.9871, 0.8719], ["Ga", 0.004, 0.1626, 0.627], ["N", 0.3279, 0.4926, 0.9101], ["La", 0.7745, 0.0296, 0.6841], ["O", 0.7311, 0.1396, 0.7181], ["O", 0.8478, 0.1692, 0.6132], ["Ga", 0.8517, 0.313, 0.7306], ["Ga", 0.1383, 0.1298, 0.6825], ["O", 0.152, 0.6236, 0.772], ["O", 0.6795, 0.8356, 0.9608], ["O", 0.3341, 0.2196, 0.9008], ["O", 0.9087, 0.4387, 0.808], ["N", 0.671, 0.7793, 0.6547], ["La", 0.909, 0.0324, 0.876], ["Ga", 0.2334, 0.3119, 0.8957], ["O", 0.667, 0.3321, 0.9638], ["Ga", 0.104, 0.8439, 0.6984], ["Ga", 0.67, 0.0029, 0.9424], ["N", 0.8287, 0.1721, 0.9584], ["O", 0.2355, 0.8895, 0.7718], ["O", 0.2978, 0.3022, 0.6699], ["Ga", 0.615, 0.2918, 0.7711], ["Ga", 0.1583, 0.5674, 0.7002], ["O", 0.9866, 0.3148, 0.7554], ["N", 0.1614, 0.8182, 0.9582], ["O", 0.7483, 0.5476, 0.6659], ["N", 0.0661, 0.0349, 0.8224], ["O", 0.4658, 0.1533, 0.7541], ["O", 0.4961, 0.962, 0.9591], ["La", 0.8022, 0.1943, 0.8172], ["O", 0.9712, 0.9311, 0.7648], ["N", 0.1002, 0.345, 0.811], ["La", 0.3155, 0.8202, 0.6475], ["N", 0.664, 0.3248, 0.617], ["Ga", 0.3299, 0.633, 0.8891], ["O", 0.5398, 0.6515, 0.7898], ["Ga", 0.8391, 0.3284, 0.6274], ["O", 0.3519, 0.6618, 0.6144], ["O", 0.4134, 0.8582, 0.8056], ["N", 0.1735, 0.3278, 0.6161], ["Ga", 0.6862, 0.6892, 0.6857], ["O", 0.0885, 0.7352, 0.8237], ["Ga", 0.8737, 0.8794, 0.9527], ["O", 0.3318, 0.6612, 0.9629], ["Ga", 0.8517, 0.7968, 0.7383], ["N", 0.7671, 0.8441, 0.7106], ["O", 0.6387, 0.2434, 0.8499], ["La", 0.1712, 0.0252, 0.926], ["Ga", 0.4451, 0.9818, 0.7758], ["O", 0.4621, 0.7502, 0.865], ["La", 0.4651, 0.0557, 0.7136], ["N", 0.1285, 0.9638, 0.6688], ["O", 0.9039, 0.2843, 0.8602], ["N", 0.8236, 0.6951, 0.8085], ["Ga", 0.5192, 0.2505, 0.8244], ["O", 0.58, 0.1495, 0.7983], ["La", 0.1211, 0.7451, 0.8718], ["Ga", 0.3305, 0.4715, 0.6872], ["Ga", 0.3155, 0.5006, 0.947], ["Ga", 0.1449, 0.3172, 0.7399], ["O", 0.8112, 0.6692, 0.6127], ["O", 0.4711, 0.0494, 0.6644], ["Ga", 0.1664, 0.4873, 0.6317], ["N", 0.7283, 0.32, 0.9092], ["N", 0.968, 0.7172, 0.7271], ["Ga", 0.6503, 0.6464, 0.9481], ["Ga", 0.1487, 0.7524, 0.7436], ["N", 0.692, 0.614, 0.7484], ["Ga", 0.1488, 0.9848, 0.6305], ["Ga", 0.1369, 0.0622, 0.7471], ["Ga", 0.6779, 0.5006, 0.6301], ["O", 0.4846, 0.5109, 0.9633], ["N", 0.5029, 0.4938, 0.6186], ["Ga", 0.3342, 0.323, 0.631], ["O", 0.1647, 0.3526, 0.9645], ["Ga", 0.2104, 0.0545, 0.8486], ["O", 0.652, 0.5896, 0.9136], ["Ga", 0.0951, 0.3869, 0.8488], ["Ga", 0.8089, 0.3293, 0.943], ["Ga", 0.6675, 0.5891, 0.7858], ["Ga", 0.0093, 0.1912, 0.9493], ["Ga", 0.7978, 0.3648, 0.8741], ["O", 0.2005, 0.2261, 0.7676], ["N", 0.33, 0.1548, 0.6185], ["O", 0.6589, 0.8229, 0.6059], ["N", 0.9864, 0.9878, 0.6148], ["Ga", 0.8181, 0.7154, 0.8961], ["N", 0.831, 0.6931, 0.9629], ["O", 0.5963, 0.3999, 0.7983], ["O", 0.8719, 0.5449, 0.8599], ["N", 0.2513, 0.4855, 0.7219], ["Ga", 0.2269, 0.766, 0.7999], ["O", 0.315, 0.783, 0.9078], ["Ga", 0.97, 0.8751, 0.8021], ["O", 0.8823, 0.8856, 0.9159], ["O", 0.7848, 0.7834, 0.8651], ["La", 0.6133, 0.7531, 0.8336], ["O", 0.6868, 0.3731, 0.7113], ["O", 0.0655, 0.186, 0.9145], ["O", 0.2163, 0.9984, 0.7231], ["O", 0.9944, 0.1456, 0.6645], ["O", 0.484, 0.9888, 0.613], ["O", 0.794, 0.3963, 0.758], ["O", 0.1703, 0.8418, 0.6149], ["O", 0.3463, 0.1758, 0.959], ["Ga", 0.4999, 0.1461, 0.6309], ["O", 0.511, 0.574, 0.6989], ["La", 0.5023, 0.6858, 0.7428], ["Ga", 0.169, 0.2179, 0.8068], ["O", 0.7951, 0.2761, 0.663], ["Ga", 0.897, 0.5868, 0.8226], ["N", 0.0221, 0.0401, 0.9647], ["O", 0.3409, 0.2165, 0.828], ["O", 0.3179, 0.9708, 0.8571], ["O", 0.7137, 0.9924, 0.8424], ["N", 0.248, 0.5619, 0.6657], ["Ga", 0.7899, 0.5331, 0.733], ["Ga", 0.3178, 0.8066, 0.9453], ["Ga", 0.8093, 0.832, 0.6264], ["O", 0.1696, 0.5562, 0.8665], ["La", 0.533, 0.3385, 0.926], ["O", 0.4891, 0.9026, 0.7463], ["O", 0.0898, 0.1546, 0.7183], ["O", 0.959, 0.457, 0.7045], ["N", 0.0084, 0.4884, 0.6172], ["N", 0.2261, 0.7642, 0.7058], ["Ga", 0.7974, 0.4201, 0.6813], ["O", 0.6778, 0.9917, 0.9063], ["O", 0.9647, 0.4973, 0.9597], ["Ga", 0.5254, 0.6764, 0.6281], ["Ga", 0.9806, 0.6676, 0.9465], ["Ga", 0.0502, 0.443, 0.7856], ["O", 0.9649, 0.69, 0.9096], ["O", 0.0957, 0.9695, 0.8792], ["O", 0.152, 0.2667, 0.8623]]}, "definitions": "The barrier for holes is the channel's valence edge less the insulator's, and that for electrons is the insulator's conduction edge less the channel's. By our own rule, the glass's valence edge passes over one filled level for every 20 anions, which in oxides usually puts it 0.2 to 0.7 eV under the highest, and with nitrogen can put it further. Its conduction edge passes over up to as many empty levels that are spread over fewer than ten atoms.", "run_times": ["r²SCAN and HSE06 on the channel's crystal (4 atoms): 11 s on 16 vCPUs (Intel Xeon).", "melt, quench and vibrations of the glass with PET-MAD, 6 runs (115 atoms): 2,557 to 3,181 s each on 4 vCPUs (AMD EPYC).", "r²SCAN relaxation of the glass in the DFT code, 6 runs (115 atoms): 214 to 681 s each on 16 vCPUs (Intel Xeon).", "levels of the glass in the DFT code, once with HSE06 and twice with dielectric-dependent PBE0, 6 runs (115 atoms): 589 to 1,550 s each on 16 vCPUs (Intel Xeon).", "melt and quench of the insulator on the channel with PET-MAD, 10 runs (303 atoms): 1,294 to 3,641 s each on 16 vCPUs (AMD EPYC).", "r²SCAN relaxation of the stack in the DFT code, 10 runs (393 atoms): 434 to 1,323 s each on 16 vCPUs (Intel Xeon)."]}